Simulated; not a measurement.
{"formula": "Mn3Ni", "space_group": "P6_3/mmc", "property": "surface energy and work function", "of": {"face": "(1 0 -1 0)", "termination": "MnNi, with 2 Mn at 0.63 Å beneath it as cut"}, "method": {"name": "r²SCAN on a slab", "program": "dft", "known_error": "In our r²SCAN tests on four faces of Fe and Ni, work functions were 0.25 to 1.0 eV too low, and Fe's mean surface energy matched measurement; other magnets' are untested."}, "notes": ["The slab was started in the crystal's magnetic order, and no other was tried at the face.", "The surface stress is rough: in our test on one face of a metal, it went from 0.8 to 1.9 N/m with the mesh and the thickness.", "The moments are sizes, for each element's outermost atoms, however deep those lie. Each is within a sphere whose radius is about 0.4 of its atom's shortest bond, so a change in that bond at the face changes the value by that alone.", "The cut breaks 35.0 Mn–Ni (2.60 to 2.67 Å) and 17.5 Mn–Mn (2.56 Å) bonds per nm², for the two new faces together.", "The slab is bare and stoichiometric. A learned potential (PET-OMat) chose its cut and starting positions, from which r²SCAN relaxed it. A reconstruction may have been missed, and no other thickness was tried.", "The remaining notes are on the crystal's structure and ground state.", "r²SCAN can give a metal moments that are too large, or that the real one lacks, and can choose the wrong order.", "r²SCAN's large moments on Mn made several metals' volumes over 5% too large in our tests."], "caution": "The crystal's structure or ground state is in some doubt; see the notes after the results.", "values": {"surface_energy_J_per_m2": 1.92, "work_function_eV": 4.55, "tensile_surface_stress_averaged_over_directions_N_per_m": -1.1, "outer_atoms_move_out_from_slab_middle_A": {"Mn": 0.03, "Ni": -0.35}, "moment_within_spheres_of_topmost_atoms_μB": {"Ni": 0.59, "Mn": 4.07}, "their_moment_within_spheres_in_the_crystal_μB": {"Ni": 0.32, "Mn": 3.7}}, "structure": {"cell": {"a": 5.273, "c": 4.309}, "sites": [["Mn", "6h", 0.8291, 0.6582, 0.25], ["Ni", "2c", "1/3", "2/3", 0.25]], "relaxed_in": "r²SCAN", "starting_structure": "a calculated one from the Open Quantum Materials Database", "slab": {"atoms": 24, "thickness_A": 13.6, "surface_cell": {"a": 4.31, "b": 5.31, "gamma": 90.0}}}, "ground_state": {"method": "r²SCAN", "program": "dft", "energy_above_hull_meV_per_atom": 22, "magnetic_order": "ferrimagnetic"}, "notes_on_the_results": {"notes": ["Another cut of this face gives 1.73 J/m².", "The remaining notes are on the crystal's structure and ground state.", "Another structure of this formula, one built by analogy with a form of Mn₃Fe, in space group P4/mmm, lies 15 meV per atom below the crystal.", "A non-collinear magnetic order, of which none was calculated, is likely to be lower.", "In its magnetic order, a distortion strains the crystal by up to 0.7% and shifts atoms by up to 0.07 Å, which is averaged out in the structure that is given."]}, "run_times": {"this_property": ["The learned potential PET-OMat, first guess at the structure, which DFT may not use (8 atoms): 14 s on 4 vCPUs (AMD EPYC).", "The learned potential PET-OMat, screening and relaxations of candidate slabs, 3 runs (at most 96 atoms): from 47 s (1 face) to 2.5 min (12 faces) on 16 vCPUs (AMD EPYC), summing to 4.2 min.", "r²SCAN relaxation in a fixed cell, 4 runs (spin-polarised, cell with vacuum): from 54 s (24 atoms, 63 k-points, 7 steps) to 3.1 min (32 atoms, 49 k-points, 6 steps) on 16 vCPUs (AMD EPYC), summing to 6.3 min.", "r²SCAN single point, 7 runs (spin-polarised): from 25 s (8 atoms, 1,936 k-points) to 2.3 min (32 atoms, 121 k-points, cell with vacuum) on 16 vCPUs (AMD EPYC), summing to 6.8 min.", "Together these used 4.6 vCPU-hours.", "These runs were for 4 cuts of its faces together."]}}